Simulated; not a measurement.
{"material": "amorphous SiO₂/largely crystalline HfO₂ with an oxide layer of 75% Cs and 25% Mg", "family": "dipole layers between amorphous silica and largely crystalline hafnia", "design": {"dopant": "Cs", "codopant": "Mg", "share": 25}, "added_cations_1e14_per_cm2": {"Cs": 5.44, "Mg": 1.81}, "method": "Learned potentials made this structure. NEP89 quenched the two films, and PET-MAD relaxed them, and then, with every mass set to 25 u, melted the middle of the stack at 5000 K, held it at 3200 K for 4.5 ps, cooled it to 1400 K in 9 ps and then to 100 K, and relaxed it. r²SCAN at 500 eV (PAW, Γ point, dipole correction) then relaxed it for up to 12 steps, towards 0.12 eV/Å. Atoms tagged 0 stayed where the potentials put them, and those tagged 2 moved as one body. The undoped stacks' and crystalline oxides' values were calculated beforehand in the DFT code, with the same PAW files. A threshold shift is the vacuum step of a blank, which is the same stack with a layer of HfO₂, less this stack's.", "check_against_measurements": "This method missed its check: for six elements, differences between mean shifts were 0.32 V off, where 0.25 was allowed and predicting no change gives 0.44. That supports a large change's direction, and not its size. The other quantities are unchecked. No measured shift was compared for Cs.", "limits": "There is no silicon channel, gate metal or fixed charge, and the layer was put at the interface by hand. The potentials have no explicit long-range electrostatics. PET-MAD's energies favour large dipoles more than r²SCAN's do, so it probably exaggerates differences between layers. The slab's free faces can set its gap. The melt's height is fixed by an assumed volume for each oxide, which the added thickness mostly repeats.", "note": "This is one small glass. Its step scatters from glass to glass by 0.6 to 1.2 V, depending on the layer, so only the mean of many is a prediction. A state's shares are as the DFT code divides it among the atoms, and another division would give other shares.", "zero_of_the_shifts": "The blank only adds HfO₂ to HfO₂, which should shift nothing, yet its vacuum step lies 0.26 ± 0.05 V from that of the stack with no layer, for an unknown cause. So the zero of these shifts is unsure by about that much, and those from the blank were mostly more negative than the measured ones.", "threshold_shift_of_all_cells_V": {"mean": -1.752, "standard_error": 0.116, "cells": 122, "mean_from_the_stack_with_no_layer": -1.481}, "r2SCAN": {"vacuum_step_hafnia_less_silica_eV": 0.271, "slab_gap_eV": 2.925, "highest_filled_state_shares": {"O": 0.89, "Si": 0.0, "Hf": 0.0, "Mg": 0.05, "Cs": 0.06}, "lowest_empty_state_shares": {"O": 0.6, "Si": 0.35, "Hf": 0.0, "Mg": 0.01, "Cs": 0.05}, "threshold_shift_V": -1.82, "largest_force_left_eV_per_angstrom": 0.063, "dopants": {"Cs": {"effective_coordination_number": 5.23, "oxygen_bond_angstrom": 3.067, "share_of_its_oxygens_on_Si": 0.4, "share_of_its_oxygens_on_Hf": 0.56}, "Mg": {"effective_coordination_number": 3.46, "oxygen_bond_angstrom": 1.93, "share_of_its_oxygens_on_Si": 0.5, "share_of_its_oxygens_on_Hf": 0.33}}, "Si_O_Si_bridges": 46, "oxygens_on_one_Si": 4, "O_O_bonds": 0}, "structure_from_the_learned_potentials": {"cell_angstrom": [10.5, 10.5, 30.0], "elements": "O O Si O O O O O O O Si O O O Si Si O O Si Si O O Si Si O O Si O Si Si O Si Si Si Si Si O Si Si O Si O Si O O O O O Si O O O O O O Si O O O O O O O Si O O Si O O O O O Hf O O Hf O O O O O Hf Hf Hf O Hf O O O O Hf O O O Hf O O Hf Hf O O O O O O O Hf O O O Hf Hf Hf O O O O O O O O Hf O O O Hf Hf Hf O Hf O Hf O O Hf O O O O Hf Hf Hf O O O Mg Mg Cs O Cs Cs Cs O Cs O Cs O", "tags": "0101110100101101000010010111110001110000000001010000111101111101111110002112122122111122222122111122112112122111211221212211211212222112112212211111111111111", "positions_angstrom": [[8.918, 8.432, 8.445], [3.56, 0.515, 12.222], [9.775, 1.052, 7.211], [8.107, 10.173, 10.208], [9.705, 6.992, 13.247], [5.806, 0.633, 11.097], [4.837, 8.443, 8.043], [9.382, 4.492, 11.26], [6.283, 1.078, 8.659], [0.777, 1.049, 6.624], [6.43, 7.914, 12.111], [5.702, 6.305, 5.615], [0.579, 0.092, 11.115], [4.898, 6.432, 10.016], [7.134, 6.383, 6.487], [3.0, 0.856, 13.748], [3.78, 4.45, 5.36], [2.109, 9.531, 5.499], [1.842, 8.138, 6.341], [5.511, 2.351, 8.013], [9.756, 7.868, 10.734], [2.535, 3.349, 7.314], [4.111, 5.93, 6.01], [8.088, 3.859, 10.49], [6.579, 3.515, 7.791], [9.71, 9.594, 13.247], [0.578, 1.315, 10.026], [4.288, 4.452, 11.809], [8.923, 8.302, 13.934], [8.499, 8.593, 9.986], [4.159, 5.885, 7.634], [8.142, 3.76, 7.513], [2.794, 3.078, 8.883], [0.511, 4.265, 10.781], [0.686, 9.807, 12.554], [0.113, 7.142, 11.894], [8.94, 2.442, 6.912], [2.239, 0.499, 6.197], [9.228, 8.556, 6.855], [8.087, 7.658, 6.085], [5.133, 6.892, 8.478], [8.111, 5.044, 6.488], [3.501, 2.99, 6.049], [4.367, 2.756, 9.082], [4.866, 2.257, 6.539], [0.32, 2.63, 10.994], [2.849, 6.98, 5.692], [6.741, 4.64, 10.794], [3.508, 9.333, 8.373], [3.264, 0.193, 7.479], [6.653, 6.576, 8.029], [2.259, 8.384, 7.91], [7.202, 7.872, 10.663], [1.52, 0.095, 13.686], [0.906, 5.731, 11.523], [4.517, 10.156, 11.282], [0.204, 7.961, 6.397], [1.81, 4.208, 9.705], [7.793, 2.249, 10.647], [5.871, 6.437, 12.447], [5.105, 8.843, 12.018], [2.827, 2.453, 13.785], [8.663, 4.085, 9.024], [7.047, 0.895, 10.105], [3.693, 9.752, 9.931], [1.256, 8.274, 12.28], [5.384, 5.434, 11.236], [2.0, 1.684, 9.334], [3.952, 0.281, 14.897], [9.102, 10.183, 6.602], [2.8, 1.732, 5.266], [9.939, 0.973, 8.831], [10.299, 7.998, 24.307], [5.525, 1.366, 17.485], [8.945, 2.598, 20.867], [6.798, 2.75, 24.309], [1.667, 4.973, 21.167], [1.552, 4.044, 24.681], [3.299, 1.275, 22.92], [5.204, 5.407, 21.035], [10.297, 9.25, 22.723], [3.299, 2.749, 24.307], [4.697, 1.522, 19.352], [10.097, 8.342, 20.819], [10.293, 6.272, 19.822], [9.186, 7.917, 17.55], [8.549, 1.605, 24.733], [3.299, 6.526, 22.921], [6.8, 6.525, 22.921], [8.547, 9.294, 24.681], [8.549, 5.413, 23.208], [8.8, 10.29, 21.034], [10.3, 6.528, 22.918], [1.548, 1.603, 24.732], [10.158, 1.206, 20.093], [5.775, 7.899, 19.837], [9.433, 1.25, 18.248], [10.3, 4.397, 20.662], [3.299, 7.999, 24.308], [5.048, 1.603, 24.733], [6.823, 1.222, 19.757], [1.589, 7.875, 20.816], [10.298, 1.276, 22.921], [10.253, 8.953, 18.952], [0.358, 6.858, 17.266], [5.049, 6.853, 24.733], [7.549, 0.751, 17.761], [6.798, 9.249, 22.725], [10.298, 4.0, 22.727], [6.852, 4.267, 19.161], [6.952, 6.273, 19.953], [6.859, 9.454, 20.448], [6.8, 7.998, 24.308], [1.263, 0.058, 21.024], [8.909, 8.243, 15.528], [5.044, 4.044, 24.682], [8.545, 4.045, 24.683], [3.061, 5.658, 18.937], [6.799, 1.276, 22.921], [7.561, 9.4, 18.387], [8.551, 6.853, 24.733], [5.049, 0.163, 23.208], [8.154, 7.772, 20.764], [3.657, 3.137, 18.854], [3.298, 3.999, 22.723], [3.551, 4.36, 20.419], [6.987, 3.181, 20.771], [1.547, 0.164, 23.206], [7.817, 6.618, 18.098], [5.048, 5.414, 23.209], [5.048, 9.293, 24.682], [8.547, 0.164, 23.208], [6.798, 3.998, 22.725], [3.086, 0.459, 19.171], [2.97, 9.445, 20.421], [1.547, 9.294, 24.679], [7.455, 0.632, 15.837], [8.33, 5.101, 21.138], [3.299, 9.248, 22.724], [10.299, 2.749, 24.309], [1.618, 6.95, 18.909], [1.548, 5.414, 23.209], [1.547, 6.853, 24.733], [5.001, 2.744, 20.965], [0.625, 2.932, 19.618], [4.564, 3.019, 13.048], [5.607, 1.263, 15.458], [5.132, 4.506, 16.805], [4.946, 10.284, 20.951], [9.265, 4.221, 17.19], [2.595, 5.682, 13.921], [5.068, 8.535, 16.916], [5.847, 2.815, 14.376], [8.594, 1.958, 13.657], [7.41, 8.377, 13.312], [1.749, 1.416, 16.928], [2.864, 8.462, 18.683]]}, "structure_after_r2SCAN": {"cell_angstrom": [10.5, 10.5, 30.0], "elements": "O O Si O O O O O O O Si O O O Si Si O O Si Si O O Si Si O O Si O Si Si O Si Si Si Si Si O Si Si O Si O Si O O O O O Si O O O O O O Si O O O O O O O Si O O Si O O O O O Hf O O Hf O O O O O Hf Hf Hf O Hf O O O O Hf O O O Hf O O Hf Hf O O O O O O O Hf O O O Hf Hf Hf O O O O O O O O Hf O O O Hf Hf Hf O Hf O Hf O O Hf O O O O Hf Hf Hf O O O Mg Mg Cs O Cs Cs Cs O Cs O Cs O", "tags": "0101110100101101000010010111110001110000000001010000111101111101111110002112122122111122222122111122112112122111211221212211211212222112112212211111111111111", "positions_angstrom": [[8.918, 8.432, 8.445], [3.496, 0.566, 12.09], [9.775, 1.052, 7.211], [8.129, 10.186, 10.191], [9.693, 6.963, 13.182], [5.815, 0.582, 11.08], [4.837, 8.443, 8.043], [9.383, 4.459, 11.261], [6.283, 1.078, 8.659], [0.777, 1.049, 6.624], [6.395, 7.915, 12.079], [5.702, 6.305, 5.615], [0.585, 0.051, 11.042], [4.894, 6.454, 10.004], [7.134, 6.383, 6.487], [2.975, 0.833, 13.641], [3.78, 4.45, 5.36], [2.109, 9.531, 5.499], [1.842, 8.138, 6.341], [5.511, 2.351, 8.013], [9.736, 7.834, 10.695], [2.535, 3.349, 7.314], [4.111, 5.93, 6.01], [8.074, 3.862, 10.49], [6.579, 3.515, 7.791], [9.69, 9.567, 13.139], [0.594, 1.307, 10.009], [4.23, 4.464, 11.716], [8.914, 8.291, 13.85], [8.488, 8.598, 9.983], [4.159, 5.885, 7.634], [8.142, 3.76, 7.513], [2.794, 3.078, 8.883], [0.522, 4.244, 10.786], [0.675, 9.776, 12.48], [0.119, 7.117, 11.843], [8.94, 2.442, 6.912], [2.239, 0.499, 6.197], [9.228, 8.556, 6.855], [8.087, 7.658, 6.085], [5.133, 6.892, 8.478], [8.111, 5.044, 6.488], [3.501, 2.99, 6.049], [4.367, 2.756, 9.082], [4.866, 2.257, 6.539], [0.34, 2.609, 10.983], [2.849, 6.98, 5.692], [6.723, 4.646, 10.753], [3.508, 9.333, 8.373], [3.264, 0.193, 7.479], [6.653, 6.576, 8.029], [2.259, 8.384, 7.91], [7.161, 7.91, 10.623], [1.499, 0.069, 13.602], [0.903, 5.712, 11.496], [4.501, 10.151, 11.264], [0.204, 7.961, 6.397], [1.8, 4.192, 9.684], [7.774, 2.252, 10.623], [5.874, 6.428, 12.41], [5.064, 8.841, 12.026], [2.782, 2.421, 13.769], [8.663, 4.085, 9.024], [7.047, 0.888, 10.106], [3.683, 9.73, 9.918], [1.254, 8.252, 12.218], [5.357, 5.43, 11.214], [2.009, 1.673, 9.304], [3.968, 0.164, 14.685], [9.102, 10.183, 6.602], [2.8, 1.732, 5.266], [9.939, 0.973, 8.831], [10.265, 7.822, 23.866], [5.598, 1.222, 17.106], [8.928, 2.402, 20.453], [6.764, 2.574, 23.868], [1.619, 4.862, 20.654], [1.517, 3.867, 24.24], [3.264, 1.099, 22.479], [5.146, 5.194, 20.597], [10.263, 9.073, 22.282], [3.264, 2.572, 23.866], [4.698, 1.263, 18.936], [10.059, 8.135, 20.443], [10.168, 6.122, 19.372], [9.22, 7.61, 17.365], [8.515, 1.428, 24.292], [3.264, 6.35, 22.48], [6.766, 6.349, 22.48], [8.513, 9.117, 24.24], [8.515, 5.236, 22.768], [8.786, 10.102, 20.62], [10.265, 6.351, 22.476], [1.513, 1.426, 24.29], [10.132, 0.986, 19.686], [5.72, 7.708, 19.451], [9.397, 1.079, 17.842], [10.236, 4.194, 20.23], [3.265, 7.823, 23.867], [5.014, 1.426, 24.292], [6.82, 0.966, 19.368], [1.547, 7.672, 20.463], [10.264, 1.1, 22.48], [10.244, 8.818, 18.608], [0.431, 6.588, 16.924], [5.015, 6.676, 24.292], [7.556, 0.486, 17.358], [6.764, 9.072, 22.284], [10.264, 3.824, 22.286], [6.797, 4.015, 18.762], [6.881, 6.064, 19.564], [6.826, 9.251, 20.043], [6.766, 7.822, 23.867], [1.282, -0.096, 20.575], [8.979, 8.172, 15.424], [5.01, 3.867, 24.241], [8.511, 3.869, 24.242], [3.104, 5.337, 18.464], [6.765, 1.1, 22.48], [7.553, 9.148, 18.005], [8.517, 6.676, 24.292], [5.014, -0.014, 22.767], [8.113, 7.57, 20.34], [3.579, 2.826, 18.472], [3.264, 3.823, 22.282], [3.526, 4.082, 20.013], [6.958, 2.942, 20.372], [1.513, -0.013, 22.765], [7.731, 6.353, 17.718], [5.014, 5.237, 22.768], [5.014, 9.117, 24.24], [8.513, -0.012, 22.767], [6.764, 3.822, 22.284], [3.17, 0.104, 18.618], [2.952, 9.209, 19.99], [1.512, 9.117, 24.238], [7.47, 0.381, 15.431], [8.284, 4.897, 20.7], [3.265, 9.071, 22.283], [10.265, 2.573, 23.868], [1.646, 6.6, 18.651], [1.514, 5.237, 22.768], [1.513, 6.676, 24.292], [4.971, 2.514, 20.554], [0.593, 2.738, 19.214], [4.45, 3.077, 12.984], [5.66, 1.108, 15.114], [5.088, 4.308, 16.462], [4.908, 10.1, 20.54], [9.04, 3.964, 16.794], [1.996, 6.008, 14.599], [4.994, 8.349, 16.502], [5.897, 2.701, 14.085], [8.668, 1.955, 13.527], [7.396, 8.367, 13.259], [1.694, 1.39, 16.67], [2.846, 8.102, 18.324]]}, "run_times": ["melt and quench of 2 cells with the learned potential PET-MAD, 64 runs (157 atoms): 2,923 to 5,324 s each on 4 vCPUs (AMD EPYC, Intel Xeon).", "r²SCAN relaxation, 126 runs (157 atoms): 111 to 1,093 s each on 16 vCPUs (AMD EPYC, Intel Xeon).", "HSE06 single point, 4 runs (157 atoms): 379 to 848 s each on 16 vCPUs (AMD EPYC, Intel Xeon)."]}